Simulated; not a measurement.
{"formula": "BaAg2SnSe2S2", "space_group": "C2", "property": "shifts of the vibrations at Γ with pressure", "method": {"name": "harmonic modes at Γ, from force constants by displacements in r²SCAN+rVV10, in cells with 2% less and more volume, with the shape and atoms relaxed", "program": "The DFT code, with our own scripts for the modes and their slopes", "known_error": "In our tests on 14 insulators without moments, half of 62 measured slopes, all under 10 cm⁻¹ per GPa, were met within 0.4, and nine in ten within 1.1."}, "notes": ["A Grüneisen parameter is −d ln ν/d ln V, and a slope is that times the frequency over the bulk modulus, both at zero pressure and 0 K.", "Under 50 cm⁻¹ neither a Grüneisen parameter nor a slope counts as a value, since a small error in the forces can change them much.", "In our tests, two codes' Grüneisen parameters differed by up to 0.15 for lines above 170 cm⁻¹, and mostly by up to 0.4 for those from 90 to 150, and none under 90 was compared. For a line near 90 cm⁻¹ that pressure softens fast, they were −5.9 and −4.4.", "Polar modes are taken at their transverse frequencies.", "The cell's angles change too, so the axes' changes needn't add up to the volume's.", "The values leave out spin–orbit coupling.", "The remaining notes are on the crystal's structure and ground state.", "r²SCAN+rVV10 puts Cu's and Ag's filled d levels too high, so such a compound's gap is typically 0.6 to 1.1 eV too narrow, and can close."], "values": {"highest_mode_slope_cm-1_per_GPa": 6.4, "highest_mode_gruneisen_parameter": 0.7, "least_gruneisen_parameter_of_modes_from_50_cm-1": 0.2, "modes": [{"frequency_cm-1": 39, "symmetry": "B", "allowed_in": "Raman and infrared", "gruneisen_parameter": null, "slope_cm-1_per_GPa": null, "kinetic_energy_and_motion": "Ag 46%, Ba 33%, Se 19%"}, {"frequency_cm-1": 48, "symmetry": "A", "allowed_in": "Raman and infrared", "gruneisen_parameter": null, "slope_cm-1_per_GPa": null, "kinetic_energy_and_motion": "Ag 56%, Ba 19%"}, {"frequency_cm-1": 49, "symmetry": "B", "allowed_in": "Raman and infrared", "gruneisen_parameter": null, "slope_cm-1_per_GPa": null, "kinetic_energy_and_motion": "Ag 66%, Ba 20%"}, {"frequency_cm-1": 54, "symmetry": "B", "allowed_in": "Raman and infrared", "gruneisen_parameter": 2.9, "slope_cm-1_per_GPa": 4.2, "kinetic_energy_and_motion": "Ag 58%, Ba 19%"}, {"frequency_cm-1": 61, "symmetry": "A", "allowed_in": "Raman and infrared", "gruneisen_parameter": 0.5, "slope_cm-1_per_GPa": 0.7, "kinetic_energy_and_motion": "Ag 83%"}, {"frequency_cm-1": 66, "symmetry": "A", "allowed_in": "Raman and infrared", "gruneisen_parameter": 2.9, "slope_cm-1_per_GPa": 5.1, "kinetic_energy_and_motion": "Ag 46%, Ba 21%, Se 18%"}, {"frequency_cm-1": 77, "symmetry": "A", "allowed_in": "Raman and infrared", "gruneisen_parameter": 0.3, "slope_cm-1_per_GPa": 0.7, "kinetic_energy_and_motion": "Ag 40%, Sn 25%, Se 23%"}, {"frequency_cm-1": 89, "symmetry": "B", "allowed_in": "Raman and infrared", "gruneisen_parameter": 1.6, "slope_cm-1_per_GPa": 3.8, "kinetic_energy_and_motion": "Ba 40%, Sn 28%, Se 23%"}, {"frequency_cm-1": 109, "symmetry": "B", "allowed_in": "Raman and infrared", "gruneisen_parameter": 0.8, "slope_cm-1_per_GPa": 2.4, "kinetic_energy_and_motion": "Sn 45%, Ba 17%"}, {"frequency_cm-1": 114, "symmetry": "A", "allowed_in": "Raman and infrared", "gruneisen_parameter": 1.9, "slope_cm-1_per_GPa": 5.8, "kinetic_energy_and_motion": "Se 77%, Ba 21%"}, {"frequency_cm-1": 120, "symmetry": "B", "allowed_in": "Raman and infrared", "gruneisen_parameter": 2.1, "slope_cm-1_per_GPa": 6.7, "kinetic_energy_and_motion": "Se 52%, Ba 24%, S 16%"}, {"frequency_cm-1": 145, "symmetry": "A", "allowed_in": "Raman and infrared", "gruneisen_parameter": 1.2, "slope_cm-1_per_GPa": 4.5, "kinetic_energy_and_motion": "S 71%, Se 19%"}, {"frequency_cm-1": 156, "symmetry": "B", "allowed_in": "Raman and infrared", "gruneisen_parameter": 1.1, "slope_cm-1_per_GPa": 4.7, "kinetic_energy_and_motion": "S 56%, Se 21%"}, {"frequency_cm-1": 159, "symmetry": "A", "allowed_in": "Raman and infrared", "gruneisen_parameter": 0.2, "slope_cm-1_per_GPa": 0.9, "kinetic_energy_and_motion": "Se 44%, S 39%, Ag 15%"}, {"frequency_cm-1": 168, "symmetry": "B", "allowed_in": "Raman and infrared", "gruneisen_parameter": 0.6, "slope_cm-1_per_GPa": 2.5, "kinetic_energy_and_motion": "Se 50%, Ag 23%, S 22%"}, {"frequency_cm-1": 220, "symmetry": "A", "allowed_in": "Raman and infrared", "gruneisen_parameter": 0.61, "slope_cm-1_per_GPa": 3.6, "kinetic_energy_and_motion": "Se 68%, Sn 24%"}, {"frequency_cm-1": 236, "symmetry": "B", "allowed_in": "Raman and infrared", "gruneisen_parameter": 0.51, "slope_cm-1_per_GPa": 3.3, "kinetic_energy_and_motion": "Se 48%, Sn 34%"}, {"frequency_cm-1": 245, "symmetry": "A", "allowed_in": "Raman and infrared", "gruneisen_parameter": 0.2, "slope_cm-1_per_GPa": 1.3, "kinetic_energy_and_motion": "S 71%, Ag 21%; stretches Ag–S"}, {"frequency_cm-1": 252, "symmetry": "B", "allowed_in": "Raman and infrared", "gruneisen_parameter": 0.39, "slope_cm-1_per_GPa": 2.6, "kinetic_energy_and_motion": "S 68%; stretches Ag–S"}, {"frequency_cm-1": 334, "symmetry": "A", "allowed_in": "Raman and infrared", "gruneisen_parameter": 0.68, "slope_cm-1_per_GPa": 6.1, "kinetic_energy_and_motion": "S 87%; stretches Sn–S"}, {"frequency_cm-1": 344, "symmetry": "B", "allowed_in": "Raman and infrared", "gruneisen_parameter": 0.7, "slope_cm-1_per_GPa": 6.4, "kinetic_energy_and_motion": "S 80%, Sn 20%; stretches Sn–S"}], "bulk_modulus_GPa": 37, "percent_change_of_axes_for_1_percent_of_volume": {"a": 0.32, "b": 0.46, "c": 0.04}}, "structure": {"cell": {"a": 10.749, "b": 7.295, "c": 7, "beta": 130.13}, "sites": [["Ag", "4c", 0.183, 0, 0.1677], ["Ba", "2a", 0, 0.4966, 0], ["Sn", "2b", 0, 0.0166, 0.5], ["Se", "4c", 0.1719, 0.8072, 0.465], ["S", "4c", 0.1713, 0.2009, 0.8723]], "relaxed_in": "r²SCAN+rVV10", "starting_structure": "a calculated one from the Open Quantum Materials Database"}, "ground_state": {"method": "r²SCAN+rVV10", "program": "dft", "energy_above_hull_meV_per_atom": 4, "magnetic_order": "none"}, "notes_on_the_results": {"notes": ["A separate calculation of its harmonic spectrum, by frozen waves, found no imaginary mode at its own wavevectors."]}, "run_times": {"this_property": ["r²SCAN+rVV10 relaxation in a fixed cell, 9 runs (8 atoms, 192 k-points): from 13 s (1 step) to 32 s (5 steps) on 16 vCPUs (AMD EPYC), summing to 3.6 min.", "r²SCAN+rVV10 finite-difference Γ-point phonons with their ground state, 4 runs (8 atoms): from 1.9 min (108 k-points) to 9.1 min (432 k-points) on 16 vCPUs, summing to 24 min.", "Together these used 7.5 vCPU-hours."]}}